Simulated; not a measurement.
{"series": "Responses to fields and strains: ZrO2 with n Ca on cation sites and n anion vacancies, in a cell of 32 formula units, as a (111) film at +2% strain", "what_changes": "the number n", "about": "These values are gathered from the members' own records, and the series may have further members that aren't given here. A pair of members is compared in the methods that have both. The methods disagree on it if two put it in opposite orders, each by more than any stated margin, and it's otherwise too close to tell if one is within that margin. Signs are counted likewise. A percentage is null where the mean size is within the margin. Agreement between methods doesn't show that they're right.", "quantities": [{"quantity": "the polar phase's static permittivity normal to the film", "methods_and_checks": ["DFT, for one domain at 0 K, from structures that the learned potential PET-MAD proposed. Each functional has its own relaxations. Against measurements, the static permittivity of stress-free cells in r²SCAN+rVV10 had errors of −31 to +145% (8 values) in HfO2 and its alloys and −11 to +27% (6 values) in ZrO2 and its alloys."], "members": [{"member": "n = 0 (Zr32O64)", "r²SCAN+rVV10": 26.5, "r²SCAN": 27.6, "PBEsol": 27.9, "LDA": 25.9}, {"member": "n = 1 (Zr31CaO63)", "r²SCAN+rVV10": 28.1, "r²SCAN": 28.5, "PBEsol": 29.1, "LDA": 29.6}, {"member": "n = 2 (Zr30Ca2O62)", "note": "No value in r²SCAN+rVV10. It relaxed to a structure nearer to the tetragonal phase."}], "agreement": {"margin": 0.3, "all methods": {"on_each_member's_sign": {"agree": 2, "disagree": 0}, "on_each_pair's_order": {"agree": 1, "disagree": 0}}, "r²SCAN against r²SCAN+rVV10": {"on_each_member's_sign": {"agree": 2, "disagree": 0}, "on_each_pair's_order": {"agree": 1, "disagree": 0}, "mean_difference": 0.75, "mean_absolute_difference_as_percent_of_the_mean_size": 2.7, "mean_absolute_difference_in_changes_between_members_as_percent_of_their_mean_size": 43.8}, "PBEsol against r²SCAN+rVV10": {"on_each_member's_sign": {"agree": 2, "disagree": 0}, "on_each_pair's_order": {"agree": 1, "disagree": 0}, "mean_difference": 1.2, "mean_absolute_difference_as_percent_of_the_mean_size": 4.4, "mean_absolute_difference_in_changes_between_members_as_percent_of_their_mean_size": 25.0}, "LDA against r²SCAN+rVV10": {"on_each_member's_sign": {"agree": 2, "disagree": 0}, "on_each_pair's_order": {"agree": 1, "disagree": 0}, "mean_difference": 0.45, "mean_absolute_difference_as_percent_of_the_mean_size": 3.8, "mean_absolute_difference_in_changes_between_members_as_percent_of_their_mean_size": 131.2}}}, {"quantity": "the polar phase's e33, in C/m²", "methods_and_checks": ["DFT, for one domain at 0 K, from structures that the learned potential PET-MAD proposed. Each functional has its own relaxations. Signs are for an axis along the polarisation, as counted from the fluorite structure. This quantity wasn't checked against measurements in HfO2 or ZrO2."], "members": [{"member": "n = 0 (Zr32O64)", "r²SCAN+rVV10": -1.62, "r²SCAN": -1.57, "PBEsol": -1.53, "LDA": -1.61}, {"member": "n = 1 (Zr31CaO63)", "r²SCAN+rVV10": -1.26, "r²SCAN": -1.19, "PBEsol": -1.18, "LDA": -1.18}, {"member": "n = 2 (Zr30Ca2O62)", "note": "No value in r²SCAN+rVV10. It relaxed to a structure nearer to the tetragonal phase."}], "agreement": {"margin": 0.015, "all methods": {"on_each_member's_sign": {"agree": 2, "disagree": 0}, "on_each_pair's_order": {"agree": 1, "disagree": 0}}, "r²SCAN against r²SCAN+rVV10": {"on_each_member's_sign": {"agree": 2, "disagree": 0}, "on_each_pair's_order": {"agree": 1, "disagree": 0}, "mean_difference": 0.06, "mean_absolute_difference_as_percent_of_the_mean_size": 4.2, "mean_absolute_difference_in_changes_between_members_as_percent_of_their_mean_size": 5.6}, "PBEsol against r²SCAN+rVV10": {"on_each_member's_sign": {"agree": 2, "disagree": 0}, "on_each_pair's_order": {"agree": 1, "disagree": 0}, "mean_difference": 0.085, "mean_absolute_difference_as_percent_of_the_mean_size": 5.9, "mean_absolute_difference_in_changes_between_members_as_percent_of_their_mean_size": 2.8}, "LDA against r²SCAN+rVV10": {"on_each_member's_sign": {"agree": 2, "disagree": 0}, "on_each_pair's_order": {"agree": 1, "disagree": 0}, "mean_difference": 0.045, "mean_absolute_difference_as_percent_of_the_mean_size": 3.1, "mean_absolute_difference_in_changes_between_members_as_percent_of_their_mean_size": 19.4}}}, {"quantity": "the polar phase's d33 with its plane clamped, in pm/V", "methods_and_checks": ["DFT, for one domain at 0 K, from structures that the learned potential PET-MAD proposed. Each functional has its own relaxations. Signs are for an axis along the polarisation, as counted from the fluorite structure. This quantity wasn't checked against measurements in HfO2 or ZrO2."], "members": [{"member": "n = 0 (Zr32O64)", "r²SCAN+rVV10": -1.13, "r²SCAN": -1.21, "PBEsol": -0.85, "LDA": -0.52}, {"member": "n = 1 (Zr31CaO63)", "r²SCAN+rVV10": 1.02, "r²SCAN": 0.41, "PBEsol": 1.06, "LDA": 4.5}, {"member": "n = 2 (Zr30Ca2O62)", "note": "No value in r²SCAN+rVV10. It relaxed to a structure nearer to the tetragonal phase."}], "agreement": {"margin": 0.05, "all methods": {"on_each_member's_sign": {"agree": 2, "disagree": 0}, "on_each_pair's_order": {"agree": 1, "disagree": 0}}, "r²SCAN against r²SCAN+rVV10": {"on_each_member's_sign": {"agree": 2, "disagree": 0}, "on_each_pair's_order": {"agree": 1, "disagree": 0}, "mean_difference": -0.345, "mean_absolute_difference_as_percent_of_the_mean_size": 32.1, "mean_absolute_difference_in_changes_between_members_as_percent_of_their_mean_size": 24.7}, "PBEsol against r²SCAN+rVV10": {"on_each_member's_sign": {"agree": 2, "disagree": 0}, "on_each_pair's_order": {"agree": 1, "disagree": 0}, "mean_difference": 0.16, "mean_absolute_difference_as_percent_of_the_mean_size": 14.9, "mean_absolute_difference_in_changes_between_members_as_percent_of_their_mean_size": 11.2}, "LDA against r²SCAN+rVV10": {"on_each_member's_sign": {"agree": 2, "disagree": 0}, "on_each_pair's_order": {"agree": 1, "disagree": 0}, "mean_difference": 2.04, "mean_absolute_difference_as_percent_of_the_mean_size": 190.2, "mean_absolute_difference_in_changes_between_members_as_percent_of_their_mean_size": 133.5}}}, {"quantity": "the tetragonal phase's static permittivity normal to the film, with its fourfold axis at about 55° to the film's normal", "methods_and_checks": ["DFT, for one domain at 0 K, from structures that the learned potential PET-MAD proposed. Each functional has its own relaxations. Against measurements, the static permittivity of stress-free cells in r²SCAN+rVV10 had errors of −31 to +145% (8 values) in HfO2 and its alloys and −11 to +27% (6 values) in ZrO2 and its alloys."], "members": [{"member": "n = 0 (Zr32O64)", "r²SCAN+rVV10": 32.8, "r²SCAN": 33.8, "PBEsol": 34.2, "LDA": 31.1}, {"member": "n = 1 (Zr31CaO63)", "note": "In every method the tetragonal cell has distorted with the cell's own period, and only 52 to 66% of the Hf and Zr that could have eight bonds keep them. That can halve its permittivity.", "r²SCAN+rVV10": 29.8, "r²SCAN": 30.6, "PBEsol": 30.9, "LDA": 29.2}, {"member": "n = 2 (Zr30Ca2O62)", "note": "In every method the tetragonal cell has distorted with the cell's own period, and only 36 to 40% of the Hf and Zr that could have eight bonds keep them. That can halve its permittivity.", "r²SCAN+rVV10": 26.3, "r²SCAN": 27.1, "PBEsol": 27.8}], "agreement": {"margin": 0.3, "all methods": {"on_each_member's_sign": {"agree": 3, "disagree": 0}, "on_each_pair's_order": {"agree": 3, "disagree": 0}}, "r²SCAN against r²SCAN+rVV10": {"on_each_member's_sign": {"agree": 3, "disagree": 0}, "on_each_pair's_order": {"agree": 3, "disagree": 0}, "mean_difference": 0.867, "mean_absolute_difference_as_percent_of_the_mean_size": 2.9, "mean_absolute_difference_in_changes_between_members_as_percent_of_their_mean_size": 3.1}, "PBEsol against r²SCAN+rVV10": {"on_each_member's_sign": {"agree": 3, "disagree": 0}, "on_each_pair's_order": {"agree": 3, "disagree": 0}, "mean_difference": 1.33, "mean_absolute_difference_as_percent_of_the_mean_size": 4.5, "mean_absolute_difference_in_changes_between_members_as_percent_of_their_mean_size": 6.2}, "LDA against r²SCAN+rVV10": {"on_each_member's_sign": {"agree": 2, "disagree": 0}, "on_each_pair's_order": {"agree": 1, "disagree": 0}, "mean_difference": -1.15, "mean_absolute_difference_as_percent_of_the_mean_size": 3.7, "mean_absolute_difference_in_changes_between_members_as_percent_of_their_mean_size": 36.7}}}, {"quantity": "the monoclinic phase's static permittivity normal to the film, with its long axis (when stress-free) at about 55° to the film's normal, its twofold axis at about 55° to the film's normal and the normal within its obtuse angle", "methods_and_checks": ["DFT, for one domain at 0 K, from structures that the learned potential PET-MAD proposed. Each functional has its own relaxations. Against measurements, the static permittivity of stress-free cells in r²SCAN+rVV10 had errors of −31 to +145% (8 values) in HfO2 and its alloys and −11 to +27% (6 values) in ZrO2 and its alloys."], "members": [{"member": "n = 0 (Zr32O64)", "r²SCAN+rVV10": 22.0, "r²SCAN": 22.4, "PBEsol": 22.8, "LDA": 21.4}, {"member": "n = 1 (Zr31CaO63)", "r²SCAN+rVV10": 22.0, "r²SCAN": 22.4, "PBEsol": 22.7, "LDA": 21.2}, {"member": "n = 2 (Zr30Ca2O62)", "r²SCAN+rVV10": 21.2, "r²SCAN": 21.6, "PBEsol": 22.0}], "agreement": {"margin": 0.2, "all methods": {"on_each_member's_sign": {"agree": 3, "disagree": 0}, "on_each_pair's_order": {"agree": 2, "disagree": 0, "too_close_to_tell": 1}}, "r²SCAN against r²SCAN+rVV10": {"on_each_member's_sign": {"agree": 3, "disagree": 0}, "on_each_pair's_order": {"agree": 2, "disagree": 0, "too_close_to_tell": 1}, "mean_difference": 0.4, "mean_absolute_difference_as_percent_of_the_mean_size": 1.8, "mean_absolute_difference_in_changes_between_members_as_percent_of_their_mean_size": 0.0}, "PBEsol against r²SCAN+rVV10": {"on_each_member's_sign": {"agree": 3, "disagree": 0}, "on_each_pair's_order": {"agree": 2, "disagree": 0, "too_close_to_tell": 1}, "mean_difference": 0.767, "mean_absolute_difference_as_percent_of_the_mean_size": 3.5, "mean_absolute_difference_in_changes_between_members_as_percent_of_their_mean_size": 12.5}, "LDA against r²SCAN+rVV10": {"on_each_member's_sign": {"agree": 2, "disagree": 0}, "on_each_pair's_order": {"agree": 0, "disagree": 0, "too_close_to_tell": 1}, "mean_difference": -0.7, "mean_absolute_difference_as_percent_of_the_mean_size": 3.2, "mean_absolute_difference_in_changes_between_members_as_percent_of_their_mean_size": null}}}]}